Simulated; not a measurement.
{"material": "Ru2Si", "space_group": "Pnma (62)", "method": "Plane-wave PAW DFT in our DFT code, on a perfect, fully ordered crystal, which may really be disordered, or stable only at another pressure or temperature. The main method, r²SCAN, relaxed it at 0 K within its space group, and searched its primitive cell for a lower electronic or magnetic state. Its Fermi surface is in r²SCAN, PBEsol, LAK (the meta-GGA of Lebeda, Aschebrock and Kümmel), HSE06 and r²SCAN with spin–orbit coupling, all from that structure and any moments, with no further search. Spin–orbit coupling is left out unless it's named. The interpolated bands were cut into sheets at a row of energies, for a thermal mean at 295 K, and Chambers's formula was summed over the electrons' semiclassical orbits on them, without magnetic breakdown. Except in any section on phonons, the scattering isn't calculated. Every state is assumed to have either the same mean free path λ or the same relaxation time, whose size then cancels from the weak-field Hall coefficient. In r²SCAN, PBEsol, LAK, HSE06 and r²SCAN with spin–orbit coupling the sheets are the program's coarser ones, since the run with the usual ones failed. The Hall tensors for assumed scattering in r²SCAN, PBEsol, LAK, HSE06 and r²SCAN with spin–orbit coupling, at 295 K, and any bands' parts of them, come instead from further runs, in which our own code summed the weak-field limit of Chambers's formula over the sheets' triangles, with no orbits. Those sheets were cut at the usual accuracy, though in r²SCAN, PBEsol, LAK, HSE06 and r²SCAN with spin–orbit coupling without the program's optional refinement.", "definitions": "The Hall tensor R is that of E = (R B) × J, and is negative for electrons. Its mean is a third of its trace. The Hall density is 1/|eR|, from that mean, and counts the carriers only for a single round pocket. ρλ is the resistivity times an equal path, and its mean is that of the mean conductivity. The Hall mobility is the size of the mean R over the mean resistivity, so in an anisotropic metal it mixes directions. It's left out where the anisotropy is extreme, or puts it above the mobility for every choice of axes. The ballistic conductance is per area of the named plane. x lies along a, y in the plane of a and b, and z at right angles to both.", "tests": "Our tests, as shares of a Hall tensor's largest component (or of 0.5e-10 m³/C, if that is more), for assumed scattering: in the main method, finer meshes and sheets moved about 4,000 metals' tensors at 0 K by a median 0.3%, about one in 100 by over 10%, and the worst by 56%. Our own sum over the triangles stands in for the orbits where the usual sheets failed, where ρλ differs over tenfold between directions, or where the tensors at 0 and 295 K lie very far apart. In PBEsol, VASP with BoltzTraP2 repeated 131 cells of up to 8 atoms within a median 2.5% for equal paths and 5% for equal times, though a tenth were over about 20% off, and the worst 73%. The finer settings moved the mean transverse magnetoresistance at 100 T nm by a median 0.3% of itself and up to 20%, where it's over 0.001%. HSE06's k-mesh is twice as coarse as the others', and neither it nor the phonons' meshes were tested.", "lab_check": "Our Hall coefficients missed their lab check, which was fixed beforehand for equal paths. In 15 nonmagnetic compounds at room temperature, two of them silicides and none an aluminide, the main method's differed from the measured ones by a median 59%, with one sign wrong, and 5 of 14 elements' signs were wrong too. For equal times the compounds' differed by 57%, with no sign wrong. With the phonons' own scattering they differed by 39%, with no sign wrong, in the 14 that gave a value. Most of the measurements are of films or were read off figures, and three doubtful ones were left out. Other studies of three of our worst misses, which we looked for only afterwards, differ from those used by up to tenfold and lie nearer to ours, so these figures may overstate our errors up to twofold.", "series": ["The Ru–Si system: Hall coefficients", "Crystals in Pnma with 4 Si and 4+4 X in the primitive cell: Hall coefficients"], "doubts": ["Some of these results are doubtful; see the notes after them."], "with_the_phonons'_scattering": "Its phonons weren't calculated, so its stability is unchecked too.", "Hall_coefficient_at_295_K_for_assumed_scattering_1e-10_m3_C": {"r²SCAN": {"equal_mean_free_paths": {"field along a": 1.79, "field along b": 1.48, "field along c": -0.425, "mean": 0.948}, "equal_relaxation_times": {"field along a": 3.39, "field along b": 1.14, "field along c": 0.548, "mean": 1.69}}, "PBEsol": {"equal_mean_free_paths": {"field along a": 1.88, "field along b": 1.39, "field along c": -0.381, "mean": 0.961}, "equal_relaxation_times": {"field along a": 3.29, "field along b": 1.17, "field along c": 0.52, "mean": 1.66}}, "LAK": {"equal_mean_free_paths": {"field along a": 1.65, "field along b": 1.34, "field along c": -0.373, "mean": 0.872}, "equal_relaxation_times": {"field along a": 3.43, "field along b": 1.09, "field along c": 0.576, "mean": 1.7}}, "HSE06": {"equal_mean_free_paths": {"field along a": 0.841, "field along b": 1.15, "field along c": 0.039, "mean": 0.675}, "equal_relaxation_times": {"field along a": 3.14, "field along b": 1.3, "field along c": 0.408, "mean": 1.61}}, "r²SCAN with spin–orbit coupling": {"equal_mean_free_paths": {"field along a": 1.64, "field along b": 1.46, "field along c": -0.107, "mean": 0.995}, "equal_relaxation_times": {"field along a": 3.61, "field along b": 0.958, "field along c": 0.545, "mean": 1.71}}}, "its_mean_for_equal_paths": {"sign": "All 5 methods with a value have it positive, though they share that assumption.", "range_across_methods_1e-10_m3_C": 0.32, "as_percent_of_their_mean_size": 36.0}, "from_that_mean": {"r²SCAN": {"sign": "as of holes", "Hall_density_1e22_per_cm3": 6.59, "Hall_density_per_atom": 0.855, "Hall_mobility_for_each_nm_of_path_cm2_V_s": 0.765}, "PBEsol": {"sign": "as of holes", "Hall_density_1e22_per_cm3": 6.5, "Hall_density_per_atom": 0.844, "Hall_mobility_for_each_nm_of_path_cm2_V_s": 0.776}, "LAK": {"sign": "as of holes", "Hall_density_1e22_per_cm3": 7.16, "Hall_density_per_atom": 0.93, "Hall_mobility_for_each_nm_of_path_cm2_V_s": 0.703}, "HSE06": {"sign": "as of holes", "Hall_density_1e22_per_cm3": 9.25, "Hall_density_per_atom": 1.2, "Hall_mobility_for_each_nm_of_path_cm2_V_s": 0.529}, "r²SCAN with spin–orbit coupling": {"sign": "as of holes", "Hall_density_1e22_per_cm3": 6.27, "Hall_density_per_atom": 0.815, "Hall_mobility_for_each_nm_of_path_cm2_V_s": 0.756}}, "by_band_in_r²SCAN_for_equal_paths": {"about": "The bands near the Fermi level, upwards in energy, but for those with next to no part. Two that a screw axis sticks together on a face of the zone count as one.", "bands": [{"percent_of_the_conductivity": 4.2, "part_of_the_mean_Hall_coefficient_1e-10_m3_C": 0.609}, {"percent_of_the_conductivity": 51.4, "part_of_the_mean_Hall_coefficient_1e-10_m3_C": 0.73}, {"percent_of_the_conductivity": 43.0, "part_of_the_mean_Hall_coefficient_1e-10_m3_C": -0.048}, {"percent_of_the_conductivity": 1.5, "part_of_the_mean_Hall_coefficient_1e-10_m3_C": -0.343}]}, "magnetoresistance": {"about": "The rise of the resistivity in a field, in % and to no finer than 0.001, for equal paths. It depends only on the field times the path. A mean is over fields and currents along x, y and z. These values have no lab check.", "transverse_mean": {"r²SCAN": {"100 T nm": 1.7, "1000 T nm": 37.0}, "PBEsol": {"100 T nm": 1.7, "1000 T nm": 37.0}, "LAK": {"100 T nm": 1.7, "1000 T nm": 37.0}, "HSE06": {"100 T nm": 1.4, "1000 T nm": 34.0}, "r²SCAN with spin–orbit coupling": {"100 T nm": 2.7, "1000 T nm": 53.0}}, "longitudinal_mean": {"r²SCAN": {"100 T nm": 0.77, "1000 T nm": 16.0}, "PBEsol": {"100 T nm": 0.78, "1000 T nm": 16.0}, "LAK": {"100 T nm": 0.7, "1000 T nm": 16.0}, "HSE06": {"100 T nm": 0.49, "1000 T nm": 15.0}, "r²SCAN with spin–orbit coupling": {"100 T nm": 0.58, "1000 T nm": 12.0}}, "in_r²SCAN_at_100_T_nm": {"field along x": {"current along x": 1.0, "current along y": 0.96, "current along z": 2.8}, "field along y": {"current along x": 1.6, "current along y": 0.42, "current along z": 1.1}, "field along z": {"current along x": 2.8, "current along y": 0.98, "current along z": 0.88}}}, "Fermi_surface": {"r²SCAN": {"rho_lambda_1e-16_ohm_m2": {"along a": 15.8, "along b": 9.16, "along c": 14.3, "mean": 12.4}, "mean_speed_1e5_m_s": 3.33, "ballistic_conductance_1e15_S_m2": {"(001)": 0.544, "(100)": 0.501, "(010)": 0.754, "(110)": 0.656, "(101)": 0.547, "(011)": 0.698, "(111)": 0.636}}, "PBEsol": {"rho_lambda_1e-16_ohm_m2": {"along a": 15.3, "along b": 9.33, "along c": 14.3, "mean": 12.4}, "mean_speed_1e5_m_s": 3.15, "ballistic_conductance_1e15_S_m2": {"(001)": 0.544, "(100)": 0.511, "(010)": 0.745, "(110)": 0.654, "(101)": 0.553, "(011)": 0.689, "(111)": 0.635}}, "LAK": {"rho_lambda_1e-16_ohm_m2": {"along a": 16.4, "along b": 8.98, "along c": 14.4, "mean": 12.4}, "mean_speed_1e5_m_s": 3.4, "ballistic_conductance_1e15_S_m2": {"(001)": 0.541, "(100)": 0.491, "(010)": 0.763, "(110)": 0.657, "(101)": 0.539, "(011)": 0.707, "(111)": 0.638}}, "HSE06": {"rho_lambda_1e-16_ohm_m2": {"along a": 18.9, "along b": 8.7, "along c": 14.9, "mean": 12.8}, "mean_speed_1e5_m_s": 4.21, "ballistic_conductance_1e15_S_m2": {"(001)": 0.522, "(100)": 0.439, "(010)": 0.761, "(110)": 0.652, "(101)": 0.5, "(011)": 0.71, "(111)": 0.631}}, "r²SCAN with spin–orbit coupling": {"rho_lambda_1e-16_ohm_m2": {"along a": 16.8, "along b": 9.21, "along c": 16.7, "mean": 13.2}, "mean_speed_1e5_m_s": 3.21, "ballistic_conductance_1e15_S_m2": {"(001)": 0.486, "(100)": 0.469, "(010)": 0.732, "(110)": 0.638, "(101)": 0.503, "(011)": 0.67, "(111)": 0.612}}}, "at_0_K": {"Hall_coefficient_1e-10_m3_C": {"r²SCAN": {"equal_mean_free_paths": {"field along a": 1.75, "field along b": 1.66, "field along c": -0.415, "mean": 0.999}, "equal_relaxation_times": {"field along a": 3.41, "field along b": 1.26, "field along c": 0.639, "mean": 1.77}}}, "largest_change_of_a_component_with_finer_meshes_and_sheets_in_r²SCAN": {"equal_mean_free_paths": {"1e-10_m3_C": 0.003, "percent_of_the_largest_component": 0.2}, "equal_relaxation_times": {"1e-10_m3_C": 0.003, "percent_of_the_largest_component": 0.1}}}, "copper_calculated_likewise": {"Hall_coefficient_at_295_K_1e-10_m3_C": {"with_the_phonons'_scattering": {"r²SCAN": -0.399, "PBEsol": -0.389, "RPBE": -0.477}, "equal_mean_free_paths": {"r²SCAN": -0.357, "PBEsol": -0.358, "LAK": -0.35, "HSE06": -0.375}, "equal_relaxation_times": {"r²SCAN": -0.452, "PBEsol": -0.453, "LAK": -0.444, "HSE06": -0.472}}, "transverse_magnetoresistance_at_100_T_nm_percent": {"r²SCAN": 0.027, "PBEsol": 0.027, "LAK": 0.027, "HSE06": 0.028}}, "structure_in_r²SCAN": {"conventional_cell": {"lengths_A": [5.2649, 4.0054, 7.3918], "angles_deg": [90.0, 90.0, 90.0]}, "primitive_vectors_A": [[5.2649, 0.0, 0.0], [0.0, 4.0054, 0.0], [0.0, 0.0, 7.3918]], "fractional_sites": [["Si", 0.7996, 0.25, 0.4023], ["Si", 0.2004, 0.75, 0.5977], ["Si", 0.2996, 0.25, 0.0977], ["Si", 0.7004, 0.75, 0.9023], ["Ru", 0.014, 0.75, 0.2877], ["Ru", 0.986, 0.25, 0.7123], ["Ru", 0.514, 0.75, 0.2123], ["Ru", 0.486, 0.25, 0.7877], ["Ru", 0.3331, 0.25, 0.4346], ["Ru", 0.6669, 0.75, 0.5654], ["Ru", 0.8331, 0.25, 0.0654], ["Ru", 0.1669, 0.75, 0.9346]]}, "notes_on_the_results": {"doubts": ["In HSE06 the program warned of a possible lower state, with a gap or unpaired spins, though true metals can get that warning too. None was searched for.", "For a field along at least one axis, the Hall coefficient's sign depends on the scattering."]}, "run_times": ["r²SCAN relaxation of the crystal, with a search for lower electronic states, in our DFT code (12 atoms): 151 s on 16 vCPUs (AMD EPYC).", "r²SCAN Fermi sheets at 295 K, with their orbits in a magnetic field, in our DFT code, in which at least one calculation stopped for want of memory: 268 s on 16 vCPUs (Intel Xeon).", "r²SCAN Fermi sheets at 295 K, with their orbits in a magnetic field, in our DFT code (12 atoms): 114 s on 16 vCPUs (Intel Xeon).", "r²SCAN Fermi sheets at 0 K, with their orbits in a magnetic field, in our DFT code, 2 runs (12 atoms): 37 to 124 s each on 16 vCPUs (Intel Xeon).", "PBEsol Fermi sheets at 295 K, with their orbits in a magnetic field, in our DFT code, in which at least one calculation stopped for want of memory: 131 s on 16 vCPUs (Intel Xeon).", "PBEsol Fermi sheets at 295 K, with their orbits in a magnetic field, in our DFT code (12 atoms): 98 s on 16 vCPUs (Intel Xeon).", "LAK Fermi sheets at 295 K, with their orbits in a magnetic field, in our DFT code, in which at least one calculation stopped for want of memory: 531 s on 16 vCPUs (Intel Xeon).", "LAK Fermi sheets at 295 K, with their orbits in a magnetic field, in our DFT code (12 atoms): 66 s on 16 vCPUs (Intel Xeon).", "HSE06 Fermi sheets at 295 K, with their orbits in a magnetic field, in our DFT code, in which at least one calculation stopped for want of memory: 221 s on 16 vCPUs (Intel Xeon).", "HSE06 Fermi sheets at 295 K, with their orbits in a magnetic field, in our DFT code (12 atoms): 53 s on 16 vCPUs (AMD EPYC).", "r²SCAN with spin–orbit coupling Fermi sheets at 295 K, with their orbits in a magnetic field, in our DFT code, in which at least one calculation stopped for want of memory: 591 s on 16 vCPUs (Intel Xeon).", "r²SCAN with spin–orbit coupling Fermi sheets at 295 K, with their orbits in a magnetic field, in our DFT code (12 atoms): 123 s on 16 vCPUs (AMD EPYC).", "r²SCAN Fermi sheets at 295 K, for the sum over their triangles, in our DFT code (12 atoms): 78 s on 16 vCPUs (Intel Xeon).", "PBEsol Fermi sheets at 295 K, for the sum over their triangles, in our DFT code (12 atoms): 244 s on 16 vCPUs (Intel Xeon).", "LAK Fermi sheets at 295 K, for the sum over their triangles, in our DFT code (12 atoms): 64 s on 16 vCPUs (AMD EPYC).", "HSE06 Fermi sheets at 295 K, for the sum over their triangles, in our DFT code (12 atoms): 191 s on 16 vCPUs (AMD EPYC).", "r²SCAN with spin–orbit coupling Fermi sheets at 295 K, for the sum over their triangles, in our DFT code (12 atoms): 141 s on 16 vCPUs (AMD EPYC)."]}